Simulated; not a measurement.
{"formula": "CoTa2O6", "space_group": "P4_2/mnm", "property": "relaxed structure and ground state", "method": {"name": "r²SCAN+D4", "program": "dft", "in_general": "The crystal is relaxed with density functional theory in a plane-wave PAW code, using r²SCAN+D4, with spin. That is r²SCAN, a meta-GGA functional, with the D4 correction for dispersion forces. DFT starts from a learned potential's guess (PET-MAD or PET-OMat) where that lies near the starting structure, and from the starting structure too where the guess goes far. A few collinear magnetic orders are tried wherever a moment survives, and the relaxation keeps the starting symmetry unless such an order lowers it. All this is at 0 K, for perfectly ordered crystals, without zero-point energy, spin–orbit coupling or a Hubbard U. D4 adds an attraction between pairs of atoms, whose strength goes by their elements, their numbers of neighbours and their estimated charges, and a term for triples. For many elements the pairs' strength can change abruptly with the number of neighbours, which put steps of up to 40 meV per atom in the energies of their measured crystals as we scaled the cells. Such steps turned up with Be, Na, Mg, K, Ca, Cr, Mn, Fe, Co, Ni, Rb, Sr, Tc, Ru, Pd, In, Sn, Cs, Ba, Eu, Re, Os, Tl and Pb, though seldom with some of them. Smaller ones, of up to about 7 meV per atom, also turned up with some of the other elements, most often Mo and W."}, "notes": ["The dispersion term of r²SCAN+D4 can change abruptly with an atom's number of neighbours. As we scaled measured crystals' cells, this put steps of up to 9 meV per atom in the energies of some with Co. We didn't check this crystal or its elements' references for such a step. One could make its cell and energy wrong."], "values": {"volume_Å3_per_atom": 11.36, "density_g_per_cm3": 8.39, "formation_energy_eV_per_atom": -2.731, "band_gap_eV": 1.7, "least_direct_gap_eV": 1.7, "magnetic_order": "antiferromagnetic", "net_spin_moment_μB_per_formula_unit": 0.0, "largest_atomic_spin_moment_μB": 2.57}, "structure": {"cell": {"a": 4.738, "c": 9.11}, "sites": [["Co", "2a", 0, 0, 0], ["Ta", "4e", 0, 0, 0.3307], ["O", "4f", 0.31, 0.31, 0], ["O", "8j", 0.2955, 0.2955, 0.3245]], "relaxed_in": "r²SCAN+D4", "starting_structure": "a measured one from the Crystallography Open Database", "before_relaxation": {"space_group": "P4_2/mnm", "cell": {"a": 4.736, "c": 9.171}, "sites": [["Co", "2a", 0, 0, 0], ["Ta", "4e", 0, 0, 0.3304], ["O", "4f", 0.3109, 0.3109, 0], ["O", "8j", 0.2967, 0.2967, 0.3255]]}}, "measured": ["Measured at an unlisted temperature: a = 4.736 Å and c = 9.171 Å (Reimers et al., Journal of Solid State Chemistry 83, 20, 1989; COD 1530640). The relaxed volume is 0.6% smaller. In the measured cell, the relaxed fractional coordinates put every atom within 0.02 Å of its measured place."], "notes_on_the_results": {"notes": ["Relaxed CoTa₂O₆: space group P4_2/mnm, 18 atoms in the primitive cell, 11.36 Å³ per atom, 8.39 g/cm³", "Neighbours: Co has 6 O (2 at 2.08 and 4 at 2.11 Å) [CoO₆ octahedron, angles 81 to 99°]. Ta has 6 O (2 at 1.97, 2 at 1.98 and 2 at 2.00 Å) [TaO₆ octahedron, angles 79 to 96°]. O1 has 2 Ta at 2.00 Å and 1 Co at 2.08 Å. O2 has 2 Ta at 1.97 and 1.98 Å and 1 Co at 2.11 Å. The shortest Co–Ta distance is 3.01 Å and Ta–Ta 3.08 Å.", "Formation energy: −2.731 eV per atom, from ferromagnetic fcc Co (space group Fm-3m; r²SCAN+D4 puts this form 26 meV per atom lower than hcp Co), bcc Ta (space group Im-3m) and O₂ molecules.", "Magnetism: antiferromagnetic, with no net moment. Spins are opposed in half of the Co–Co pairs at 4.74 Å and in half at 5.65 Å. The spins form (100) layers 2.4 Å apart, two up and two down. The moments within atomic spheres, whose radii are about 0.4 of each atom's shortest bond and so grow with it, are Co ±2.57, O2 ±0.04 μB.", "This is the lowest state found from six collinear starts. On the structure relaxed from parallel spins, rougher runs with fewer k-points give the states these energies in meV per Co, by the share of Co–Co pairs that are opposed: this order (half at 4.74 Å and half at 5.65 Å), −4.4; parallel, 0; all at 4.74 Å and half at 5.65 Å, +0.6; none at 4.74 Å and half at 5.65 Å, +0.9. With the full k-points, and relaxed only where that promised a gain, this state lies 4.4 meV per Co below parallel spins. This order promised next to none, so its structure is the one to which the parallel start relaxed. The list leaves out further states, from +1.8 up.", "Band gap (r²SCAN+D4): 1.70 eV, direct. That is in the zone of the magnetic cell, which is twice as large as the crystal's primitive cell and folds its bands."]}, "run_times": {"this_calculation": ["r²SCAN+D4 single point, 8 runs: from 5 s (18 atoms, 36 k-points, light settings) to 37 s (36 atoms, 18 k-points, spin-polarised, light settings) on 4 vCPUs (AMD EPYC), summing to 1.9 min.", "r²SCAN+D4 single point, 4 runs (36 atoms, spin-polarised): from 23 s (3×3×3 k-mesh, light settings) to 52 s (96 k-points) on 16 vCPUs (AMD EPYC), summing to 2.5 min.", "r²SCAN+D4 relaxation (18 atoms, 75 k-points, spin-polarised, 6 steps): 16 s on 16 vCPUs (AMD EPYC).", "r²SCAN+D4 single point with band energies, 3 runs (36 atoms, 96 k-points, spin-polarised): from 37 s (bands at 7 k-points) to 80 s (bands at 55 k-points) on 16 vCPUs (AMD EPYC), summing to 2.6 min.", "Together these used 95 vCPU-minutes."]}}